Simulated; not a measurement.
{"formula": "Cs7O2Br3", "space_group": "I4/mmm", "property": "refractive index and optical absorption", "method": {"name": "r²SCAN+rVV10 by independent particles, moved to HSE06's gap, without excitons, local fields, phonons or spin–orbit coupling", "program": "dft", "known_error": "In our tests on 54 crystals with direct gaps over 1.2 eV, it missed the refractive index measured below the gap by 3% on average, while Abbe numbers were about a quarter too high, and absorption near the edge was often only half the measured."}, "notes": ["The onsets share the error of HSE06's gap. In our tests on 150 semiconductors to which it gave 1 to 4 eV, HSE06 missed the measured gap by 0.3 eV on average, and was up to about 1 eV too narrow in ionic ones."], "caution": "Some of these results are doubtful; see the notes after them.", "values": {"refractive_index_at_long_wavelengths": 1.7, "electronic_permittivity": 2.89, "refractive_index_at_589_nm": 1.75, "refractive_index_at_589_nm_by_polarisation": {"across c": 1.72, "along c": 1.8}, "birefringence_at_long_wavelengths": 0.04, "birefringence_at_589_nm": 0.074, "abbe_number": null, "onset_of_direct_absorption_at_1_per_μm_eV": 3.19, "onset_above_band_gap_eV": 1.41, "onset_of_direct_absorption_at_10_per_μm_eV": 5.62, "direct_absorption_at_589_nm_per_μm": 0.15, "efficiency_of_an_ideal_solar_cell_0.5_μm_thick_by_direct_absorption_percent": 7.5}, "structure": {"cell": {"a": 5.691, "c": 29.108}, "sites": [["Cs", "2a", 0, 0, 0], ["Cs", "4e", 0, 0, 0.1938], ["Cs", "8g", 0, 0.5, 0.0935], ["O", "4e", 0, 0, 0.1013], ["Br", "2b", 0, 0, 0.5], ["Br", "4e", 0, 0, 0.3228]], "relaxed_in": "r²SCAN+rVV10", "starting_structure": "a calculated one from the Alexandria database"}, "ground_state": {"method": "r²SCAN+rVV10", "program": "dft", "energy_above_hull_meV_per_atom": 57, "magnetic_order": "none"}, "notes_on_the_results": {"notes": ["Every transition is moved up by 0.84 eV, which makes the least direct gap 1.79 eV, as in HSE06. That is also its band gap.", "The transition across r²SCAN+rVV10's least direct gap, at Γ, is weak: its Kane energy 2|p|²/m is 0.04 eV, as a mean over polarisations (0.06 across c and 0.00 along c). That is summed over the 4 transitions within about 0.03 eV of the lowest. No transition at that point up to 3.0 eV higher has a mean Kane energy of 1 eV.", "Direct absorption that is under 1 per μm, but can still matter in a thick piece, begins at the least direct gap of 1.79 eV.", "Some polarisation reaches 1 per μm at 2.73 eV, and at 3.38 eV all of them do, a spread of 0.65 eV. By axis, it is first reached at 3.38 eV across c and 2.73 eV along c.", "Up to 9 eV, the mean ε₂, smoothed by 0.1 eV, has peaks of 0.55 at 4.5 eV, 2.9 at 7.2 eV and 3.6 at 7.9 eV.", "Light of 589 nm lies above the direct gap, so the index there is the real part of a complex one, which we haven't tested and which can change fast with the wavelength. The mean index rises by 0.0230 from 656 to 486 nm, for an Abbe number of 32.5, which doesn't count, since the crystal absorbs at or near those wavelengths.", "Sunlight (AM1.5G) offers 20.0 mA/cm² above the band gap of 1.79 eV, of which a film 500 nm thick on a mirror, with no reflection at its front, absorbs 5.6. With only the radiative loss of a perfect absorber with that gap, a film's efficiency would be 7.5%.", "The remaining notes are on the crystal's structure and ground state.", "At its size, the gap in r²SCAN+rVV10 is typically 20 to 40% too narrow, by our tests, and can be under half the real one."]}, "run_times": {"this_property": ["HSE06 single point with band energies (12 atoms, 49 k-points, bands at 4 k-points): 32 s on 16 vCPUs (Intel Xeon).", "r²SCAN+rVV10 single point with independent-particle optics (12 atoms, 72 k-points, 127 bands, k·p interpolation between the k-points): 66 s on 4 vCPUs (Intel Xeon).", "r²SCAN+rVV10 single point with independent-particle optics (12 atoms, 72 k-points, 1 k-point for the optics, 22 empty bands): 38 s on 4 vCPUs (Intel Xeon).", "Together these used 15 vCPU-minutes."]}}